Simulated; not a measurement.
{"formula": "C22H24O8", "space_group": "P-1", "property": "orbital make-up of the electronic states", "method": {"name": "r²SCAN+rVV10, with Löwdin's projections of the states", "program": "our DFT code", "known_error": "In our tests on 61 crystals, our DFT code and VASP agreed within 0.05 eV on a centre and 1 point on a share nine times in ten, but another choice of orbitals often changes a share by 10 to 60% of itself, and typically moves a centre by 0.1 eV, or by 0.3 for an early metal's d and 0.7 for a metal's p."}, "notes": ["Our DFT code projects the states on free atoms' orbitals, made orthogonal by Löwdin's method, and our own script averages over energy, so counts and shares are approximate.", "A shell's centre is the mean energy of the middle 80% of its filled states, over all its element's atoms, and its marks are the means around their 10% and 90% points. Its count includes its share of the bonds, so a formally empty shell has one too.", "What a shell has below the lowest energy that is counted, as in the 2s bands of N, O and F, is left out, so its count can be short.", "Energies are from the valence-band top, and states are counted down to −12 eV. A shell may have gaps between its marks, so its centre is a mean and needn't be a level. Weight in a distant band can pull a mark far out, and the centre too.", "The shares of the highest filled and the lowest empty state are means over any states that are degenerate with them. Those within 0.3 eV can differ, since a flatter band nearby can outweigh that state.", "The rest of the states lies in shells that aren't named, such as most elements' outer s, or in no orbital, as between the atoms.", "The remaining notes are on the crystal's structure and ground state.", "In a crystal of molecules, the gap in r²SCAN+rVV10 was typically 35 to 45% narrower than by G₀W₀ in our tests."], "values": {"filled_shells": {"C 2p": {"electrons_per_atom": 2.6, "centre_eV": -5.53, "lower_mark_eV": -9.4, "upper_mark_eV": -1.8}, "H 1s": {"electrons_per_atom": 0.6, "centre_eV": -5.93, "lower_mark_eV": -9.9, "upper_mark_eV": -3.0}, "O 2p": {"electrons_per_atom": 4.3, "centre_eV": -5.03, "lower_mark_eV": -8.7, "upper_mark_eV": -2.1}}, "shares_within_0.3_eV_of_the_valence_band_top_percent": {"C 2p": 62, "O 2p": 32, "H 1s": 4, "the rest": 2}, "shares_within_0.3_eV_of_the_conduction_band_bottom_percent": {"C 2p": 61, "O 2p": 26, "H 1s": 5, "the rest": 8}, "shares_of_the_highest_filled_state_percent": {"C 2p": 65, "O 2p": 31, "H 1s": 3, "the rest": 1}, "shares_of_the_lowest_empty_state_percent": {"C 2p": 60, "O 2p": 26, "H 1s": 5, "the rest": 9}}, "structure": {"cell": {"a": 5.316, "b": 8.121, "c": 11.255, "alpha": 82.77, "beta": 82.62, "gamma": 74.88}, "sites": [["C", "2i", 0.0093, 0.2164, 0.409], ["C", "2i", 0.0634, 0.0533, 0.1975], ["C", "2i", 0.0825, 0.2693, 0.9679], ["C", "2i", 0.1039, 0.97, 0.0834], ["C", "2i", 0.127, 0.0823, 0.9584], ["C", "2i", 0.1561, 0.8117, 0.7767], ["C", "2i", 0.1763, 0.2634, 0.5829], ["C", "2i", 0.1839, 0.7298, 0.6729], ["C", "2i", 0.2223, 0.0806, 0.3843], ["C", "2i", 0.2493, 0.0004, 0.2794], ["C", "2i", 0.4398, 0.4802, 0.2695], ["H", "2i", 0.1166, 0.3534, 0.6512], ["H", "2i", 0.2002, 0.132, 0.6252], ["H", "2i", 0.2178, 0.4346, 0.026], ["H", "2i", 0.2733, 0.8603, 0.0864], ["H", "2i", 0.3168, 0.0353, 0.9078], ["H", "2i", 0.3063, 0.7703, 0.8383], ["H", "2i", 0.3595, 0.2814, 0.5331], ["H", "2i", 0.3125, 0.5935, 0.3067], ["H", "2i", 0.3702, 0.0371, 0.4462], ["H", "2i", 0.3233, 0.3939, 0.253], ["H", "2i", 0.418, 0.8943, 0.2621], ["H", "2i", 0.4537, 0.4829, 0.8152], ["O", "2i", 0.0293, 0.6942, 0.494], ["O", "2i", 0.1206, 0.6255, 0.0577], ["O", "2i", 0.2762, 0.3099, 0.0095], ["O", "2i", 0.3849, 0.5968, 0.6422]], "relaxed_in": "r²SCAN+rVV10", "starting_structure": "a measured one from the Crystallography Open Database"}, "ground_state": {"method": "r²SCAN+rVV10", "program": "our DFT code", "energy_above_hull_meV_per_atom": 220, "magnetic_order": "none"}, "notes_on_the_results": {"notes": ["The remaining notes are on the crystal's structure and ground state.", "Its volume ends 6% smaller than in the measured structure from which it began. The calculation leaves out thermal and zero-point expansion."]}, "run_times": {"this_property": ["Our DFT code, r²SCAN+rVV10 single point with density of states (54 atoms, 60 k-points, 385-point k-mesh for the density of states): 2.6 min on 16 vCPUs (Intel Xeon)."]}}